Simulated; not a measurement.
{"formula": "ScZrZn", "space_group": "I4mm", "property": "Bader charges", "method": {"name": "r²SCAN, with Bader's analysis of the density", "program": "our DFT code", "known_error": "In our tests on over 100 crystals, our DFT code's and VASP's mean charges of an element differed by 0.01 e in the median, and by about 0.3 e at most, in perchlorates, where our DFT code's match a calculation with all the electrons."}, "notes": ["A Bader charge is not an oxidation state: in a salt it's usually smaller, and in an alloy it also counts how the atoms share the space.", "Our own script averages the atoms' charges, and gives any maximum of the density on a bond between two like atoms of a non-metal or metalloid to those atoms.", "Electrons between the atoms, as in an electride, count as an atom's unless the density has a maximum there."], "structure": {"cell": {"a": 3.21, "c": 11.834}, "sites": [["Sc", "2a", 0, 0, 0], ["Zr", "2a", 0, 0, 0.3124], ["Zn", "2a", 0, 0, 0.6553]], "relaxed_in": "r²SCAN", "starting_structure": "a calculated one from the Alexandria database"}, "values": {"mean_charges_e": {"Sc": 1.24, "Zr": 0.02, "Zn": -1.26}, "mean_basin_volumes_Å3": {"Sc": 13.4, "Zr": 24.1, "Zn": 23.4}}, "ground_state": {"method": "r²SCAN", "program": "our DFT code", "energy_above_hull_meV_per_atom": 49, "magnetic_order": "none"}, "run_times": {"this_property": ["Our DFT code, r²SCAN single point with Bader charges (3 atoms, 3,456 k-points): 15 s on 4 vCPUs (AMD EPYC)."]}}